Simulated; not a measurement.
{"formula": "Hf2MnFe", "space_group": "Fm-3m", "property": "optical response and colour of a metal", "method": {"name": "r²SCAN", "program": "dft", "known_error": "In our tests on 21 metals, its reflectance near 633 nm missed the measured one by 4 percentage points in the median, but by 19 to 28 in copper, TiN and AuAl₂, and in an earlier test by 38 in VN."}, "notes": ["The spectrum is that of independent particles, without local fields or spin–orbit coupling. The free electrons' damping isn't calculated, but taken as 0.1 eV. The transitions between bands are smeared by 0.1 eV, and their lifetimes, which would smooth peaks and dips, are left out.", "A reflectance is a flat surface's at normal incidence, and the colour is that of its mirror reflection in daylight. They and ε are means over polarisations. The film is free-standing and has that mean ε, and the sunlight is AM1.5G. The sphere is far smaller than the wavelength, and a value for a range is a mean over photon energy. The dip is the lowest clear local minimum from 390 to 750 nm, and its place is only rough.", "These are the figures of the magnetic order that is given, and can change much with that order. The plasma energy and colour can be far off if the moments are false.", "The lowest plasmon is taken as the first energy at which ε₁ rises through zero with an ε₂ under 2, or under 5 if that zero is sharp. The strongest peak of energy loss can lie far higher. Over 8 eV ε₁ often grazes zero, so the plasmon can be many eV wide, and another zero could have counted. Its energy hasn't been tested against measurement.", "The remaining notes are on the crystal's structure and ground state.", "r²SCAN puts the magnetic metals Cr, Fe and Co too low in energy beside many of their compounds, so one that has been made can seem unstable, most of all where that element is among its competing phases.", "r²SCAN can give a metal moments that are too large, or that the real one lacks, and can choose the wrong order."], "values": {"unscreened_plasma_energy_of_free_electrons_eV": 5.45, "lowest_plasmon_eV": 17.88, "interband_onset_eV": null, "reflectance_percent": {"450 nm": 44, "550 nm": 37, "633 nm": 38, "650 nm": 41}, "permittivity_at_633_nm": {"ε1": 0.5, "ε2": 8.4}, "dip_in_reflectance": {"wavelength_nm": 600, "reflectance_percent": 35}, "interband_ε2": {"0.5 eV": 27, "0.75 eV": 36, "1 eV": 20, "1.25 eV": 15, "1.5 eV": 13, "2 eV": 8.0, "3 eV": 14, "5 eV": 10}, "colour_CIELAB": {"L*": 68, "a*": 2, "b*": -7, "C*": 7}, "sunlight_absorbed_by_an_opaque_piece_percent": 43, "daylight_through_a_10_nm_film_percent": 40, "absorption_of_a_small_sphere_in_water_um2_per_um3": {"400 to 700 nm": 17, "700 to 1350 nm": 8.2}, "mean_interband_ε2_from_800_to_2500_nm": 22}, "structure": {"cell": {"a": 6.494}, "sites": [["Hf", "8c", 0.25, 0.25, 0.25], ["Mn", "4a", 0, 0, 0], ["Fe", "4b", 0.5, 0.5, 0.5]], "relaxed_in": "r²SCAN", "starting_structure": "a calculated one from the Alexandria database"}, "ground_state": {"method": "r²SCAN", "program": "dft", "energy_above_hull_meV_per_atom": 115, "magnetic_order": "ferromagnetic"}, "notes_on_the_results": {"notes": ["The mean ε₁ first rises through zero at 1.93 eV, but with an ε₂ of 8.5 that is too damped to count as a plasmon. The lowest zero that is sharp, or has little loss, is the plasmon at 17.88 eV.", "Up to 8 eV, the mean ε₂ of the transitions between bands has local peaks of 14 at 2.8 eV and 13 at 4.3 eV. It is already over 1 at 0.3 eV, the lowest energy that is looked at, so no onset is given. A clear window, in which it stays under 1 just above the plasmon, is looked for only where the plasmon lies under 5 eV.", "Between 0.5 and 5 eV, a small sphere of it in water absorbs with its most prominent peak at 1.85 eV, where its cross-section for each volume is 22 μm² per μm³ and ε is −1.8 + 8.7i. By 5 eV that cross-section has risen further, to 50. The sphere's plasmon needs ε₁ near −3.5 and a small ε₂."]}, "run_times": {"this_property": ["r²SCAN single point with independent-particle optics (4 atoms, 15×15×15 k-mesh, 85 bands, k·p interpolation between the k-points, spin-polarised): 1.8 min on 4 vCPUs (AMD EPYC)."]}}